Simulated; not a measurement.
{"formula": "FeCoPd4", "space_group": "P4/mmm", "property": "magnetic ground state among collinear orders", "method": {"name": "r²SCAN", "program": "our DFT code", "known_error": "On metals of V to Ni other than oxides and halides in our tests, it told rightly whether a magnet has a net moment or is an antiferromagnet in 82 of 96, made strong magnets' net moments 14% too large on average, and gave moments to 13 of 22 that have no magnetic order. Its competing phases and elements may have used any of our builds. Put on one zero, their energies agreed within 0.13 meV per atom in nine of ten, but about one magnetic run in fifty ended in another state."}, "notes": ["The moments are spins alone, and a site's is that within a sphere whose radius is about 0.4 of its atom's shortest bond.", "A label such as Pd1 counts that element's sites, in the structure's order.", "Moments that are too large can reverse the polarisation's sign, as they do in iron.", "r²SCAN puts the magnetic metals Cr, Fe and Co too low in energy beside many of their compounds, so one that has been made can seem unstable, most of all where that element is among its competing phases.", "In our tests r²SCAN made most magnetic metals' net moments too large, a few by over half. A weak moment can be several times too large, and even a large one may not be real."], "caution": "Some of these results are doubtful; see the notes after them.", "values": {"magnetic_order": "ferromagnetic", "kind_of_order_is_decided_in_this_method": true, "net_moment_μB_per_formula_unit": 6.61, "magnetisation_T": 0.92, "site_moments_μB": {"Fe": 3.33, "Co": 2.26, "Pd1": 0.3, "Pd2": 0.34}, "spin_polarisation_at_fermi_level_percent": -61, "list_of_orders": [{"order": "parallel spins", "energy_meV_per_magnetic_atom": 0}, {"order": "spins opposed in none of the Fe–Fe pairs at 2.73 Å, none of the Co–Co pairs at 2.73 Å and half of the Co–Fe pairs at 5.95 Å", "energy_meV_per_magnetic_atom": 21}, {"order": "Co opposed to Fe (spins opposed in none of the Fe–Fe pairs at 2.73 Å, none of the Co–Co pairs at 2.73 Å and all of the Co–Fe pairs at 5.95 Å)", "energy_meV_per_magnetic_atom": 38}, {"order": "spins opposed in all of the Fe–Fe pairs at 2.73 Å, none of the Co–Co pairs at 2.73 Å and half of the Co–Fe pairs at 5.95 Å", "energy_meV_per_magnetic_atom": 103}]}, "structure": {"cell": {"a": 2.724, "c": 11.3}, "sites": [["Fe", "1a", 0, 0, 0], ["Co", "1d", 0.5, 0.5, 0.5], ["Pd", "2g", 0, 0, 0.3427], ["Pd", "2h", 0.5, 0.5, 0.1591]], "relaxed_in": "r²SCAN", "starting_structure": "a calculated one from the Alexandria database"}, "ground_state": {"method": "r²SCAN", "program": "our DFT code", "energy_above_hull_meV_per_atom": 30}, "repeats": [{"of": "relaxation and ground state", "report": ["VASP relaxed FeCoPd₄ again in r²SCAN, from our DFT code's structure but with its own starting spins, with VASP's own PAW files and energies of the elements. Our DFT code's values are in brackets.", "It has space group P4/mmm, with a = 2.730 Å (2.724 Å), c = 11.279 Å (11.300 Å), and no atom shifted by more than 0.003 Å within the cell.", "Formation energy: −0.092 eV per atom (−0.094).", "Volume: 14.01 Å³ per atom (13.98).", "Gap: 0.00 eV (0.00).", "Net moment: 6.57 μB per formula unit (6.61).", "Largest site moment: 3.34 μB (3.33).", "Magnetism: ferromagnetic, with a net moment of 6.57 μB per formula unit (μ₀M = 0.911 T). The moments within atomic spheres, whose radii are about 0.4 of each atom's shortest bond and so grow with it, are Fe 3.34, Co 2.25, Pd1 0.29, Pd2 0.33 μB.", "This is the lowest state found from nine collinear starts (one more did not converge). On the structure relaxed from parallel spins, rougher runs with fewer k-points give the states these energies in meV per Fe or Co atom, by the share of Fe–Fe pairs that are opposed: parallel (0.1 μB on Co), 0; another order (no moment on Co), +40; 1/4 at 2.72 Å and half at 3.85 Å (no moment on Co), +96; half at 2.72 Å and all at 3.85 Å (no moment on Co), +104; all at 2.72 Å and none at 3.85 Å (no moment on Co), +128. With each relaxed and with the full k-points, the best other state (all at 2.72 Å and none at 3.85 Å) lies 479 meV per Fe or Co atom higher. The list leaves out further states, from +113 up."], "run_times": {"this_calculation": ["VASP, r²SCAN single point, 8 runs (light settings): from 5.2 min (6 atoms, 50 k-points, spin-polarised) to 38 min (12 atoms, 196 k-points, spin-polarised) on 4 vCPUs, summing to 2.4 h.", "VASP, r²SCAN single point, 6 runs (spin-polarised): from 12 min (12 atoms, 200 k-points, light settings) to 1.7 h (24 atoms, 128 k-points, light settings) on 16 vCPUs (AMD EPYC), summing to 5.2 h.", "The learned potential PET-OMat, finite-difference Hessian to precondition DFT's relaxation, 6 runs: from 7 s to 11 s (both of those: 6 atoms) on 4 vCPUs, summing to 55 s.", "VASP, r²SCAN relaxation, 6 runs (spin-polarised): from 13 min (6 atoms, 256 k-points, 3 steps) to 2.9 h (12 atoms, 128 k-points, 4 steps) on 16 vCPUs, summing to 6.2 h.", "VASP, r²SCAN single point, unfinished (24 atoms, 162 k-points, spin-polarised, light settings): 6.0 h on 16 vCPUs (AMD EPYC).", "VASP, r²SCAN single point with band energies, 3 runs (6 atoms, 600 k-points, bands at 145 k-points, spin-polarised): 15 to 37 min each on 16 vCPUs (AMD EPYC), summing to 67 min.", "Together these used 305 vCPU-hours."]}}], "notes_on_the_results": {"notes": ["By their coarse meshes of k-points, the list's energies can be several meV off.", "The polarisation is averaged over about 0.1 eV, and is negative since it favours the minority spin.", "This is the lowest state found from nine collinear starts. The list's distances and energies, per Fe or Co atom, are from rougher runs with fewer k-points, on the structure relaxed from parallel spins. With the two compared states relaxed and with the full k-points, the best other state lies 21 meV per Fe or Co atom higher. The list leaves out further states, from +79 up."]}}